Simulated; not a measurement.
{"formula": "ZnInPS", "space_group": "R3m", "property": "infrared spectrum", "method": {"name": "r²SCAN, from the harmonic vibrations at Γ and the Born charges", "program": "dft", "known_error": "In our tests of r²SCAN on 200 measured infrared and Raman lines of 41 crystals, half of the frequencies were within 1.6% and nine in ten within 7%, soft ones worst, but no intensity was compared with a measurement."}, "notes": ["By symmetry, the optical modes are 3A1 + 3E, seen in both Raman and infrared spectra.", "Only a few kinds of bond are examined in naming a mode's motion, so it may also stretch others.", "The lines are at their harmonic, transverse frequencies. Stability away from Γ wasn't calculated. Intensities are areas, averaged over directions and for a mole of the formula as it's written. A relative one has the largest as 100. Brackets give the direction of the field that is absorbed. Only the main shares of the kinetic energy are given.", "The remaining notes are on the crystal's structure and ground state.", "The gap in r²SCAN is typically 20 to 30% too narrow, by our tests."], "caution": "Some of these results are doubtful; see the notes after them.", "values": {"infrared_active_lines": 6, "strongest_line_cm-1": 206, "its_intensity_km_per_mol": 479, "total_intensity_km_per_mol": 1352, "highest_polar_longitudinal_frequency_cm-1": 366, "lines": [{"frequency_cm-1": 61, "symmetry": "E (⊥ c)", "relative_intensity": 0, "raman_active": true, "kinetic_energy": "Zn 47%, In 33%"}, {"frequency_cm-1": 181, "symmetry": "A1 (∥ c)", "relative_intensity": 0, "raman_active": true, "kinetic_energy": "Zn 57%, In 39%"}, {"frequency_cm-1": 206, "symmetry": "E (⊥ c)", "relative_intensity": 100, "raman_active": true, "kinetic_energy": "S 73%, Zn 26%", "motion": "stretches Zn–S"}, {"frequency_cm-1": 275, "symmetry": "A1 (∥ c)", "relative_intensity": 86, "raman_active": true, "kinetic_energy": "S 72%"}, {"frequency_cm-1": 339, "symmetry": "E (⊥ c)", "relative_intensity": 87, "raman_active": true, "kinetic_energy": "P 81%, In 19%"}, {"frequency_cm-1": 345, "symmetry": "A1 (∥ c)", "relative_intensity": 8, "raman_active": true, "kinetic_energy": "P 77%", "motion": "stretches Zn–P"}]}, "structure": {"cell": {"a": 4.033, "c": 19.538}, "sites": [["Zn", "3a", 0, 0, 0], ["In", "3a", 0, 0, 0.4977], ["P", "3a", 0, 0, 0.1196], ["S", "3a", 0, 0, 0.6279]], "relaxed_in": "r²SCAN", "starting_structure": "a calculated one from the Alexandria database"}, "ground_state": {"method": "r²SCAN", "program": "dft", "energy_above_hull_meV_per_atom": 67, "magnetic_order": "none"}, "notes_on_the_results": {"notes": ["The second strongest line, at 339 cm⁻¹, is 87% as strong as the strongest, so a small error could make them change places.", "The Born charges, as means over directions and each element's atoms, are 2.05 for Zn, 2.56 for In, −2.21 for P and −2.40 for S."]}, "run_times": {"this_property": ["r²SCAN DFPT Γ-point phonons, permittivity and Born charges with their ground state (4 atoms, 256 k-points, 864-point k-mesh for the density and further k-points of its own for the field's response): 21 s on 16 vCPUs (AMD EPYC)."]}}